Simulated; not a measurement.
{"formula": "SrCu6Al6", "space_group": "Immm", "property": "Bader charges", "method": {"name": "r²SCAN, with Bader's analysis of the density", "program": "our DFT code", "known_error": "In our tests on over 100 crystals, our DFT code's and VASP's mean charges of an element differed by 0.01 e in the median, and by about 0.3 e at most, in perchlorates, where our DFT code's match a calculation with all the electrons."}, "notes": ["Sites are numbered by element in the order of the structure's list, and are given only where an element's atoms differ by 0.05 e or more.", "A Bader charge is not an oxidation state: in a salt it's usually smaller, and in an alloy it also counts how the atoms share the space.", "Our own script averages the atoms' charges, and gives any maximum of the density on a bond between two like atoms of a non-metal or metalloid to those atoms.", "Electrons between the atoms, as in an electride, count as an atom's unless the density has a maximum there."], "values": {"mean_charges_e": {"Sr": 1.2, "Cu": -0.92, "Al": 0.72}, "charges_of_unlike_sites_e": {"Cu1": -0.74, "Cu2": -1.0, "Al1": 0.6, "Al2": 0.76, "Al3": 0.78}, "mean_basin_volumes_Å3": {"Sr": 16.6, "Cu": 16.7, "Al": 12.7}}, "structure": {"cell": {"a": 5.02, "b": 8.691, "c": 8.831}, "sites": [["Sr", "2a", 0, 0, 0], ["Cu", "4h", 0, 0.2636, 0.5], ["Cu", "8k", 0.25, 0.25, 0.25], ["Al", "4g", 0, 0.3491, 0], ["Al", "4i", 0, 0, 0.3525], ["Al", "4j", 0.5, 0, 0.2129]], "relaxed_in": "r²SCAN", "starting_structure": "a calculated one from the Alexandria database"}, "ground_state": {"method": "r²SCAN", "program": "our DFT code", "energy_above_hull_meV_per_atom": 78, "magnetic_order": "none"}, "run_times": {"this_property": ["Our DFT code, r²SCAN single point with Bader charges (13 atoms, 500 k-points): 14 s on 16 vCPUs (AMD EPYC)."]}}